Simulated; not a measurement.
{"formula": "RbAmCl6", "space_group": "C2/m", "property": "band gap", "method": {"name": "HSE06, without phonons or spin–orbit coupling", "program": "our DFT code", "known_error": "We have no test on such magnets, and in our tests on four magnetic dioxides of actinides HSE06 missed the measured gap by 0.3 eV on average."}, "notes": ["Whether the gap is direct is judged in the zone of the magnetic cell, which is twice as large as the crystal's primitive cell and folds its bands.", "With americium this gap may depend on the code: in our one test, of its diiodide, VASP's was 0.4 eV narrower than our DFT code's.", "Spin–orbit coupling, which is left out, splits a partly filled f shell, and may change this gap markedly.", "The remaining notes are on the crystal's structure and ground state.", "Nearly all the compounds of Am from which the hull is built are copies of like elements' compounds, so a missing competing phase is likelier than usual.", "A partly filled 5f shell has several states in r²SCAN, and a calculation can end in one that is up to 0.1 eV per atom above the lowest, with another gap and another ranking of the magnetic orders. In our tests against measurement, r²SCAN bound trivalent americium too weakly, by about 0.8 eV for each Am atom, and tetravalent by 0.4. So it can make americium divalent where it really isn't.", "r²SCAN puts the filled 5f levels of americium too high and the empty ones too low, so the real gap may be much wider than r²SCAN's, as it was by 1.5 to 2 eV in our tests of three dioxides.", "r²SCAN+rVV10 can choose the wrong magnetic order, or give one to a crystal that really has none."], "caution": "The crystal's structure or ground state is in some doubt; see the notes after the results.", "values": {"band_gap_eV": 1.29, "gap_type": "indirect", "least_direct_gap_eV": 1.46, "band_gap_with_spin_orbit_eV": null}, "structure": {"cell": {"a": 8.111, "b": 9.737, "c": 6.283, "beta": 105.98}, "sites": [["Rb", "2a", 0, 0, 0], ["Am", "2d", 0, 0.5, 0.5], ["Cl", "4i", 0.2124, 0, 0.5792], ["Cl", "8j", 0.1101, 0.3191, 0.7901]], "relaxed_in": "r²SCAN+rVV10", "starting_structure": "a guess, made by putting other elements into another crystal's structure, with its cell estimated from like compounds, by learned potentials and a fit to DFT's volumes"}, "ground_state": {"method": "r²SCAN+rVV10", "program": "our DFT code", "energy_above_hull_meV_per_atom": 94, "band_gap_eV": 0.61, "band_gap_with_spin_orbit_eV": 0.65, "magnetic_order": "antiferromagnetic"}, "notes_on_the_results": {"notes": ["HSE06 with spin–orbit coupling isn't set up here for magnets. The change that the coupling makes in r²SCAN+rVV10 would leave a gap of 1.33 eV, but what it does to this partly filled shell there needn't hold in HSE06.", "The remaining notes are on the crystal's structure and ground state.", "The crystal's structure is within 0.1 Å of space group R-3m.", "The ground state's moments on americium are the spins alone, without the orbital moments that spin–orbit coupling brings. The real moments on americium, and their order, may be quite different, or they may vanish."]}, "run_times": {"this_property": ["Our DFT code, HSE06 single point with band energies (16 atoms, 20 k-points, bands at 9 k-points, spin-polarised): 15 min on 16 vCPUs (Intel Xeon).", "Our DFT code, HSE06 single point with band energies (16 atoms, 20 k-points, bands at 9 k-points, spin-polarised): 6.8 min on 32 vCPUs (Intel Xeon).", "Our DFT code, PBEsol+U single point, 4 runs (16 atoms, 6 k-points, spin-polarised): 32 s to 2.6 min each on 4 vCPUs (Intel Xeon), summing to 4.4 min.", "Our DFT code, PBEsol+U search for the lowest filling of the orbitals (16 atoms, 6 k-points, spin-polarised, light settings): 2.3 min on 4 vCPUs (Intel Xeon).", "Together these used 8.1 vCPU-hours."]}}